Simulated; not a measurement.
{"formula": "WCoNi4", "space_group": "C2/m", "property": "magnetic moments under pressure", "method": {"name": "r²SCAN, from cells of slightly less and more volume with the shape and atoms relaxed, at 0 K", "program": "dft", "known_error": "In our tests of r²SCAN on three strongly magnetic metals, the net moment's fall with pressure was within 12% of the measured one in two of them, but three times too small in YFe₂, and in 29 crystals whose d ln m/d ln V was 1 or more, another meta-GGA found no magnetic order in half, and typically differed by a factor of two in the rest."}, "notes": ["The values leave out spin–orbit coupling.", "The remaining notes are on the crystal's structure and ground state.", "r²SCAN puts the magnetic metals Cr, Fe and Co too low in energy beside many of their compounds, so one that has been made can seem unstable, most of all where that element is among its competing phases.", "r²SCAN can give a metal moments that are too large, or that the real one lacks, and can choose the wrong order."], "structure": {"cell": {"a": 4.374, "b": 7.51, "c": 4.38, "beta": 109.07}, "sites": [["W", "2a", 0, 0, 0], ["Co", "2d", 0, 0.5, 0.5], ["Ni", "4g", 0, 0.335, 0], ["Ni", "4h", 0, 0.1681, 0.5]], "relaxed_in": "r²SCAN", "starting_structure": "a calculated one from the Alexandria database"}, "values": {"log_moment_slope_with_log_volume": 0.84, "hydrostatic_bulk_modulus_GPa": 246}, "ground_state": {"method": "r²SCAN", "program": "dft", "energy_above_hull_meV_per_atom": 60, "magnetic_order": "ferromagnetic"}, "notes_on_the_results": {"notes": ["With 2% less and more volume (steps of 0.02 in ln V), and the shape and atoms relaxed, in the same magnetic order, the pressure changes by +5.15 and −4.70 GPa, which is a bulk modulus of 246 GPa. Each 1% of volume changes a by 0.31%, b by 0.34% and c by 0.33%, and the angles too.", "The integral of the spin density's size, which is 0.60 μB per atom, changes by −1.75% when squeezed and by +1.62% when stretched, so d ln m/d ln V is 0.84. The net moment changes by −0.047 and +0.042 μB per formula unit."]}, "run_times": {"this_property": ["r²SCAN relaxation in a fixed cell, 7 runs (6 atoms, 1,452 k-points, spin-polarised): from 16 s to 41 s (both of those: 1 step) on 16 vCPUs, summing to 3.7 min."]}}